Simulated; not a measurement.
{"formula": "KNa2BN2", "space_group": "I4/mmm", "property": "surface energy and band edges", "of": {"face": "(1 0 0)", "termination": "KNa2BN2, with KNa2BN2 at 2.10 Å beneath it as cut"}, "method": {"name": "r²SCAN on a slab, with HSE06 for the band edges that are marked so", "program": "dft", "known_error": "In our tests on ten faces, ionisation energies were on average 0.4 eV off in HSE06 and 0.8 in r²SCAN, and up to 1.1 and 1.7 too low (MgO), and seven faces' affinities 0.3 and 0.4 eV off on average, and up to 0.9 and 1.2; the surface energy is untested."}, "notes": ["The band edges are the crystal's own, and leave out the face's states in the gap.", "The slab is bare and stoichiometric. A learned potential (PET-OMat) chose its cut and starting positions, from which r²SCAN relaxed it, with its middle held. A reconstruction may have been missed.", "The remaining notes are on the crystal's structure and ground state.", "The gap in r²SCAN is typically 20 to 30% too narrow, by our tests."], "caution": "Some of these results are doubtful; see the notes after them.", "values": {"surface_energy_J_per_m2": 0.6, "ionisation_energy_eV": 2.39, "electron_affinity_eV": -0.07, "ionisation_energy_hse06_eV": 2.8, "electron_affinity_hse06_eV": -0.28, "gap_at_face_eV": 1.15, "empty_surface_states_below_conduction_bottom_eV": 1.3, "tensile_surface_stress_averaged_over_directions_N_per_m": 0.3, "outer_atoms_move_out_from_slab_middle_A": {"Na": {"least": 0.07, "greatest": 0.79}, "N": {"least": -0.25, "greatest": 0.18}, "B": 0.03, "K": -0.16}}, "structure": {"cell": {"a": 4.206, "c": 10.272}, "sites": [["K", "2a", 0, 0, 0], ["Na", "4d", 0, 0.5, 0.25], ["B", "2b", 0, 0, 0.5], ["N", "4e", 0, 0, 0.3691]], "relaxed_in": "r²SCAN", "starting_structure": "a calculated one from the Materials Project", "slab": {"atoms": 96, "thickness_A": 16.8, "surface_cell": {"a": 8.41, "b": 10.27, "gamma": 90.0}}}, "ground_state": {"method": "r²SCAN", "program": "dft", "energy_above_hull_meV_per_atom": 0, "magnetic_order": "none"}, "notes_on_the_results": {"notes": ["Relaxing doubles the face's cell.", "It moves Na atoms by up to 1.3 Å, so the values are of a face that has rearranged, and may no longer end as it was cut.", "The lowest of the face's empty states lies only 1.23 eV under the vacuum level, and so may reach well outside the face.", "The cut breaks 9.3 Na–N (2.43 Å) bonds per nm², besides 18.5 K–N (3.26 Å), 9.3 K–Na (3.32 Å) and 9.3 Na–B (3.32 Å) contacts, for the two new faces together."]}, "run_times": {"this_property": ["The learned potential PET-OMat, first guess at the structure, which DFT may not use (6 atoms): 11 s on 4 vCPUs (AMD EPYC).", "The learned potential PET-OMat, screening and relaxations of candidate slabs, 3 runs (at most 128 atoms): from 64 s (1 face) to 4.6 min (13 faces) on 16 vCPUs, summing to 6.8 min.", "r²SCAN relaxation in a fixed cell, 6 runs (cell with vacuum): from 11 s (30 atoms, 9 k-points, 6 steps) to 39 s (96 atoms, 4 k-points, 6 steps) on 16 vCPUs, summing to 2.3 min.", "r²SCAN single point, 7 runs (cell with vacuum): from 15 s (60 atoms, 4 k-points) to 30 s (72 atoms, 12 k-points) on 16 vCPUs (AMD EPYC), summing to 2.4 min.", "r²SCAN single point, 5 runs: from 6 s (6 atoms, 144 k-points) to 28 s (30 atoms, 16 k-points, cell with vacuum) on 4 vCPUs (AMD EPYC), summing to 70 s.", "r²SCAN single point with band energies, 3 runs (cell with vacuum): from 33 s (42 atoms, 16 k-points, bands at 38 k-points) to 65 s (96 atoms, 6 k-points, bands at 14 k-points) on 16 vCPUs (AMD EPYC), summing to 2.7 min.", "r²SCAN single point with band energies, 2 runs (6 atoms, bands at 1 k-point): 5 s (147 k-points) and 5 s (75 k-points) on 4 vCPUs (AMD EPYC).", "HSE06 single point with band energies (6 atoms, 147 k-points, bands at 1 k-point): 8 s on 16 vCPUs (AMD EPYC).", "HSE06 single point, 3 runs (cell with vacuum): from 31 s (30 atoms, 9 k-points) to 95 s (60 atoms, 4 k-points) on 16 vCPUs (AMD EPYC), summing to 3.4 min.", "Together these used 4.8 vCPU-hours.", "These runs were for 3 cuts of its faces together."]}}